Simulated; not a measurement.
{"formula": "Ba2La2NiW2O12", "space_group": "R-3m", "property": "phonon spectrum", "method": {"name": "harmonic phonons by finite displacements in r²SCAN+U", "program": "Our DFT code for the forces and phonopy 4.13 for the interpolation, with our own scripts for the force constants and sums", "known_error": "In our tests of r²SCAN, 11 of 136 crystals with a measured structure had an imaginary mode, and in 7 crystals whose lowest mode was at 20i to 73i cm⁻¹, VASP's lay within 9 cm⁻¹ of it."}, "notes": ["The force constants are from frozen waves at 4 distinct wavevectors, on a superlattice that is at least 11 Å across.", "The LO–TO splitting is from Born charges and ε∞ found by perturbation theory in our DFT code with PBEsol+U, on the crystal as relaxed in PBEsol+U, with a U of 6.2 eV on Ni and 6.2 eV on W, so the longitudinal modes and the highest frequency are less sure than the rest.", "The optical frequencies at Γ are without the shift of the longitudinal modes.", "The zone's boundary is listed only where a wave doubles the cell.", "The dispersion's lines are in the reciprocal axes of the conventional cell, and run from Γ up to the wave that doubles the primitive cell. A point with * is interpolated, which is least sure for the lowest branches, and can make a real mode imaginary. At ζ = 0 the longitudinal modes have their shift for that direction.", "A negative frequency is an imaginary one.", "Wavevectors q are in the reciprocal axes of the conventional cell.", "The values leave out spin–orbit coupling.", "The remaining notes are on the crystal's structure and ground state.", "In our tests on oxides of divalent Mn or Ni, the gap in r²SCAN with a U was mostly too narrow, by up to 1.8 eV.", "r²SCAN+U can choose the wrong magnetic order, or give one to a crystal that really has none."], "caution": "Some of these results are doubtful; see the notes after them.", "values": {"has_imaginary_modes": true, "most_imaginary_frequency_cm-1": -173, "most_imaginary_at": "Γ", "highest_frequency_cm-1": 862, "optical_frequencies_at_gamma_cm-1": [-173, -113, -113, 49, 49, 67, 67, 90, 93, 98, 98, 98, 102, 104, 104, 138, 138, 144, 144, 144, 163, 203, 230, 231, 231, 240, 247, 247, 262, 262, 280, 280, 292, 315, 315, 410, 410, 419, 426, 426, 433, 460, 551, 551, 610, 610, 634, 680, 680, 688, 688, 754, 851, 857], "highest_longitudinal_frequency_at_gamma_cm-1": 858, "frequencies_at_zone_boundary_cm-1": {"q = (0, 0, 3/2)": [-171, -116, -116, 39, 39, 50, 50, 53, 53, 69, 79, 79, 82, 95, 96, 103, 115, 115, 138, 138, 147, 147, 154, 167, 210, 212, 212, 226, 242, 261, 261, 263, 263, 280, 280, 321, 321, 405, 405, 409, 414, 428, 428, 434, 465, 551, 551, 610, 610, 680, 680, 687, 687, 723, 760, 854, 862], "q = (1/2, 0, 1/2)": [-105, -70, 34, 63, 66, 73, 74, 74, 77, 80, 83, 85, 108, 112, 117, 132, 136, 138, 143, 154, 162, 164, 191, 200, 206, 217, 218, 242, 263, 265, 267, 267, 273, 302, 315, 340, 341, 371, 383, 398, 405, 421, 431, 461, 468, 557, 568, 589, 601, 633, 680, 687, 722, 746, 784, 839, 844], "q = (0, 1/2, 1)": [-104, -64, 29, 64, 71, 74, 74, 77, 78, 80, 85, 92, 111, 113, 116, 118, 123, 127, 146, 157, 161, 167, 171, 203, 203, 230, 234, 240, 258, 259, 272, 273, 281, 311, 313, 335, 339, 371, 378, 389, 408, 429, 432, 464, 464, 556, 569, 602, 602, 620, 679, 688, 722, 745, 781, 839, 844]}, "dispersion_cm-1": {"(ζ, 0, 0)": {"ζ = 0": [-173, -113, -113, 0, 0, 0, 49, 67, 67, 82, 90, 93, 98, 98, 102, 104, 104, 118, 138, 138, 144, 144, 163, 169, 203, 230, 231, 231, 240, 247, 247, 262, 265, 280, 292, 315, 315, 401, 410, 419, 422, 426, 426, 433, 460, 551, 551, 610, 634, 636, 680, 680, 688, 754, 763, 851, 857], "ζ = 3/4*": [-136, -108, -38, 38, 47, 50, 60, 70, 79, 83, 85, 94, 99, 106, 110, 112, 119, 133, 142, 143, 149, 160, 163, 170, 202, 223, 234, 238, 251, 257, 258, 266, 288, 289, 300, 318, 324, 387, 399, 402, 418, 419, 436, 451, 460, 553, 559, 606, 613, 637, 679, 688, 707, 739, 775, 847, 852], "ζ = 3/2": [-104, -64, 29, 64, 71, 74, 74, 77, 78, 80, 85, 92, 111, 113, 116, 118, 123, 127, 146, 157, 161, 167, 171, 203, 203, 230, 234, 240, 258, 259, 272, 273, 281, 311, 313, 335, 339, 371, 378, 389, 408, 429, 432, 464, 464, 556, 569, 602, 602, 620, 679, 688, 722, 745, 781, 839, 844]}, "(ζ, ζ, 0)": {"ζ = 0": [-173, -113, -113, 0, 0, 0, 49, 67, 67, 82, 90, 93, 98, 98, 102, 104, 104, 118, 138, 138, 144, 144, 163, 169, 203, 230, 231, 231, 240, 247, 247, 262, 265, 280, 292, 315, 315, 401, 410, 419, 422, 426, 426, 433, 460, 551, 551, 610, 634, 636, 680, 680, 688, 754, 763, 851, 857], "ζ = 1/3*": [-57, -52, 47, 61, 68, 70, 74, 77, 79, 82, 83, 98, 98, 106, 132, 138, 139, 146, 147, 152, 160, 170, 174, 179, 201, 231, 233, 248, 257, 260, 275, 285, 297, 304, 325, 326, 344, 356, 382, 385, 396, 429, 436, 463, 464, 565, 569, 573, 615, 625, 678, 685, 724, 767, 767, 838, 840], "ζ = 1/2": [-104, -64, 29, 64, 71, 74, 74, 77, 78, 80, 85, 92, 111, 113, 116, 118, 123, 127, 146, 157, 161, 167, 171, 203, 203, 230, 234, 240, 258, 259, 272, 273, 281, 311, 313, 335, 339, 371, 378, 389, 408, 429, 432, 464, 464, 556, 569, 602, 602, 620, 679, 688, 722, 745, 781, 839, 844]}, "(0, 0, ζ)": {"ζ = 0": [-173, -113, -113, 0, 0, 0, 49, 49, 67, 67, 90, 93, 98, 98, 102, 104, 104, 131, 138, 138, 144, 144, 154, 163, 203, 230, 231, 231, 240, 247, 247, 262, 262, 280, 280, 315, 315, 402, 410, 410, 419, 426, 426, 433, 466, 551, 551, 610, 610, 680, 680, 688, 688, 721, 754, 857, 858], "ζ = 3/4*": [-172, -114, -114, 25, 25, 43, 47, 47, 64, 64, 85, 85, 88, 91, 100, 112, 112, 120, 138, 138, 146, 146, 154, 165, 206, 219, 219, 228, 241, 256, 256, 262, 262, 280, 280, 318, 318, 404, 408, 408, 417, 427, 427, 433, 466, 551, 551, 610, 610, 680, 680, 687, 687, 722, 757, 855, 860], "ζ = 3/2": [-171, -116, -116, 39, 39, 50, 50, 53, 53, 69, 79, 79, 82, 95, 96, 103, 115, 115, 138, 138, 147, 147, 154, 167, 210, 212, 212, 226, 242, 261, 261, 263, 263, 280, 280, 321, 321, 405, 405, 409, 414, 428, 428, 434, 465, 551, 551, 610, 610, 680, 680, 687, 687, 723, 760, 854, 862]}}, "density_of_states": {"bin_width_cm-1": 50, "percent_of_modes": [3, 16, 12, 8, 7, 10, 5, 5, 6, 3, 0, 5, 4, 4, 3, 2, 3, 1], "percent_imaginary": 4.1}, "mean_frequency_cm-1": null, "zero_point_energy_meV_per_atom": null, "vibrational_entropy_J_per_K_mol_atoms": null, "isochoric_heat_capacity_J_per_K_mol_atoms": null}, "structure": {"cell": {"a": 5.651, "c": 27.442}, "sites": [["Ba", "6c", 0, 0, 0.1329], ["La", "6c", 0, 0, 0.2939], ["Ni", "3a", 0, 0, 0], ["W", "6c", 0, 0, 0.4188], ["O", "18h", 0.1554, 0.8446, 0.6282], ["O", "18h", 0.1677, 0.8323, 0.2157]], "relaxed_in": "r²SCAN+U (U = 2.4 eV on Ni and 3 eV on W)", "starting_structure": "a calculated one from the Materials Project"}, "ground_state": {"method": "r²SCAN+U", "program": "our DFT code", "energy_above_hull_meV_per_atom": 20, "magnetic_order": "ferromagnetic", "kind_of_order_is_decided_in_this_method": false}, "notes_on_the_results": {"notes": ["There are imaginary modes at 4 of the 4 wavevectors that were calculated. The lowest calculated mode is 173i cm⁻¹ at Γ. It has 100% of its kinetic energy on O, and moves the atoms mostly perpendicular to c. O moves furthest. So the crystal would distort at 0 K, unless zero-point motion prevents it. Heat can make such a structure stable, which harmonic phonons can't show.", "The sums over the modes don't count as values, since they need every mode to be real. With every imaginary mode, which is 4.1% of all, taken as a real one of the same size, the sums over the zone give a mean frequency of 310 cm⁻¹, a zero-point energy of 57.6 meV per atom, and at 298 K an entropy of 25.6 and a heat capacity of 20.0 J/(K·mol of atoms). The lowest gap in the spectrum runs from 468 to 551 cm⁻¹.", "The forces are those of its calculated ferromagnetic order at 0 K.", "The remaining notes are on the crystal's structure and ground state.", "The magnetic order is undecided, since the lowest states are too close to rank with confidence."]}, "run_times": {"this_property": ["Our DFT code, r²SCAN+U single point (19 atoms, 128 k-points, spin-polarised): 58 s on 4 vCPUs (AMD EPYC).", "Our DFT code, r²SCAN+U single point, 60 runs (spin-polarised): from 33 s (19 atoms, 128 k-points) to 2.5 min (38 atoms, 64 k-points) on 16 vCPUs (AMD EPYC), summing to 94 min.", "Our DFT code, PBEsol+U single point, 2 runs (19 atoms, spin-polarised): 7 s (32 k-points) and 20 s (196 k-points) on 4 vCPUs.", "Our DFT code, PBEsol+U relaxation (19 atoms, 32 k-points, spin-polarised, 8 steps): 17 s on 4 vCPUs (Intel Xeon 6975P-C).", "Our DFT code, PBEsol+U single point with band energies, 2 runs (19 atoms, 196 k-points, spin-polarised): 53 s (bands at 48 k-points) and 74 s (bands at 20 k-points) on 4 vCPUs.", "Our DFT code, PBEsol+U DFPT permittivity and Born charges with their ground state (19 atoms, 32 k-points, 144-point k-mesh for the field's response in a reduced basis, spin-polarised): 1.7 min on 16 vCPUs (AMD EPYC).", "phonopy, phonon spectrum and thermal properties from given force constants (19 atoms): 7 s on 4 vCPUs (AMD EPYC).", "phonopy, phonon density of states from given force constants (19 atoms): 3 s on 4 vCPUs (AMD EPYC).", "phonopy, phonon dispersion from given force constants (19 atoms): 1 s on 4 vCPUs (AMD EPYC).", "Together these used 26 vCPU-hours."]}}